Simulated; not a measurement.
{"fragment": "cyclo[CH(SiH)CHCHCHCH]", "formula": "SiC5H6", "face": "HfSi(210)", "about": "Part of a network of reactions for the thermal atomic layer deposition of HfSi on itself. The slab was cut from the crystal at rev-vdW-DF2's lattice (a = 6.878, b = 3.778, c = 5.234 Å), and is 6.0 Å thick, with its lowest 42% of atoms held and Si outermost. In rev-vdW-DF2 it had the lowest surface energy of 39 endings of 9 low-index faces that aren't polar, each in its smallest cell, at chemical potentials midway between those of the film's equilibria with its two neighbouring solids. In rev-vdW-DF2's tests of this slab with Cl, CO and an adatom, a finer k-mesh than the energies' moved an energy of adsorption by up to 0.004 eV (0.2%), a wider cell (where the site was the same) by 0.009 eV (0.5%), and more held layers by 0.07 eV (4.1%), where the percentages are of those energies' mean size.", "method": "Plane-wave PAW DFT. rev-vdW-DF2 made the structures and vibrations, from starts that learned potentials proposed, and r²SCAN+rVV10, optB88-vdW and RPBE are single points on those structures. optB88-vdW is close kin to rev-vdW-DF2, so their agreement shows little, and RPBE has no dispersion, so it binds large fragments too weakly. A star marks what is adsorbed. Each fragment is alone in its cell on a clean face, where a film that grows is crowded and rough. Energies are electronic, with no zero-point energy unless they say so. The slab is Hf24Si24, with its lowest 20 atoms held, in a cell of 1.07 nm² by 22.5 Å, with a dipole correction. Its k-mesh is 2×2 shifted for structures and 3×3 for energies, which are extrapolated from a Gaussian smearing of 0.2 eV. Each energy had a search for lower electronic states. rev-vdW-DF2's also tested for a magnet, and the other methods have spin only where it found one. Free molecules and solids were relaxed in rev-vdW-DF2 too, in cells and meshes of their own, and each method has one cutoff for them and the slab. Atoms count as bonded within 1.22 times the sum of their covalent radii plus 0.1 Å, and hollows of different stacking aren't told apart. Wavenumbers are with the slab held still, so by the reduced mass the stretch of a bond to one of its atoms is too low, by up to about half where that atom is much the lighter.", "search": "The learned potential PET-MAD relaxed 112 starts, which were made by docking it at random sites. It then tried 96 changes to the lowest. Another learned potential relaxed 144 more starts. DFT relaxed 5 of the proposed structures.", "known_errors": ["Against 9 binding energies of H, O and small molecules on Ru, Rh and Ir, derived from measurements, the mean absolute error was 0.33 eV (29% of the mean size) in rev-vdW-DF2, 0.49 (43%) in r²SCAN+rVV10, 0.33 (29%) in optB88-vdW and 0.29 (25%) in RPBE. In rev-vdW-DF2, all of them were too strong. RPBE's error is mostly that of NH₃ and two alkanes, which it binds too weakly or not at all. In rev-vdW-DF2, 7 differences between them of over 0.2 eV (0.61 on average) were 25% off, and 100% had the right sign. So rev-vdW-DF2 missed our pass mark (0.2 eV and 25%, with differences under 50% off and 85% right in sign). Trends between faces are barely tested. No measured case had a halogen, a precursor or a large ligand, or was on Mo or a compound.", "A random 75 early fragments were searched again, about three times as hard and from another seed. In rev-vdW-DF2 that found a state over 0.1 eV lower (3% of a mean formation energy) in 6 of them, by at most 0.8 eV. The larger ones among them had had about 50 to 65 starts on PET-MAD, where later ones have 112."], "first_starts_that_became_something_else_on_PET-MAD": {"[CH]1[CH][CH]2[SiH][CH]2[CH]1*": 23, "cyclo[C(SiH)CHCHCHCH]* + H*": 3, "cyclo[CH(Si)CHCHCHCH]* + H*": 1}, "formation_energy_eV": {"reaction": "SiH4(g) + 5 CH4(g) → cyclo[CH(SiH)CHCHCHCH]* + 9 H2(g)", "rev-vdW-DF2": 4.64, "r²SCAN+rVV10": 5.38, "optB88-vdW": 4.67, "RPBE": 6.43, "range": "1.79 eV, 34% of their mean size (0.74 eV without RPBE)", "signs": "agree"}, "in_rev-vdW-DF2": {"bonded": "Si to 2 Hf and 1 Si; H to 1 Hf; C to 1 Hf", "bonds_to_the_slab_Å": {"Si1–Si(s)": [2.34], "Si1–Hf(s)": [2.62, 2.88], "H2–Hf(s)": [2.17], "C7–Hf(s)": [2.8]}, "own_bonds_Å": {"Si1–H2": 1.62, "Si1–C3": 1.98, "C3–C5": 1.49, "C5–C7": 1.38, "C7–C9": 1.45, "C3–C11": 1.48, "C9–C11": 1.36}, "bader_charge_e": -0.49, "bader_charges_e": {"Si1": 0.83, "C3": -0.53, "C5": -0.14, "C7": -0.14, "C9": -0.04, "C11": -0.04}, "work_function_eV": {"clean": 4.4, "with_it": 4.02}, "d_band_centre_of_the_bonded_atoms_when_clean_eV": 1.4, "largest_move_of_a_slab_atom_Å": 0.23, "wavenumbers_cm-1": "54 78 96 131 172 201 255 281 403 549 571 650 711 739 797 805 856 874 891 937 952 990 1014 1061 1090 1196 1263 1359 1422 1492 1510 2963 3058 3108 3111 3129", "poses_and_their_eV_above_it_on_the_structures_mesh": [["Si to 2 Hf and 1 Si; H to 1 Hf; C to 1 Hf", 0.0], ["Si to 2 Hf and 1 Si; H to 1 Hf; C to 1 Hf", 0.05], ["Si to 2 Hf and 1 Si; H to 1 Hf; C to 1 Hf", 0.16], ["Si to 2 Hf and 1 Si; H to 1 Hf; C to 1 Hf", 0.29]], "structure_Å": "Si1 0.00 0.00 1.42; H2 1.33 0.88 1.73; C3 -1.22 0.38 2.94; H4 -0.79 -0.17 3.79; C5 -2.55 -0.11 2.49; H6 -2.82 -1.17 2.39; C7 -3.41 0.96 2.39; H8 -4.48 0.91 2.17; C9 -2.70 2.17 2.77; H10 -3.12 3.18 2.74; C11 -1.42 1.84 3.13; H12 -0.64 2.52 3.44; Hf(s) -0.25 -1.25 -0.87; Hf(s) 1.85 1.34 -0.33; Si(s) -0.95 1.41 -0.18; Hf(s) -3.29 0.18 -0.30"}, "run_times": ["a search for a fragment's poses with the learned potential PET-MAD (60 atoms): 428 s on 16 vCPUs (AMD EPYC).", "relaxations with a learned potential, and not DFT (60 atoms): 29 s on one shared H100.", "rev-vdW-DF2 relaxation of a slab, 6 runs (48 to 60 atoms): 69 to 408 s each on 16 vCPUs (AMD EPYC, Intel Xeon).", "rev-vdW-DF2 single point on a slab, with a search for lower electronic states, 3 runs (48 to 60 atoms): 25 to 248 s each on 16 vCPUs (AMD EPYC, Intel Xeon).", "r²SCAN+rVV10 single point on a slab, with a search for lower electronic states, 2 runs (48 to 60 atoms): 75 to 90 s each on 16 vCPUs (AMD EPYC).", "optB88-vdW single point on a slab, with a search for lower electronic states, 2 runs (48 to 60 atoms): 44 to 50 s each on 16 vCPUs (AMD EPYC).", "RPBE single point on a slab, with a search for lower electronic states, 2 runs (48 to 60 atoms): 24 to 25 s each on 16 vCPUs (AMD EPYC).", "rev-vdW-DF2 force constants of an adsorbate by finite differences in the DFT code, 2 runs (60 atoms): 574 to 1,386 s each on 16 vCPUs (AMD EPYC, Intel Xeon)."]}